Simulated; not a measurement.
{"formula": "BaGaGe", "space_group": "P6_3/mmc", "property": "surface energy and work function", "of": {"face": "(0 0 0 1)", "terminations": ["Ba, with Ga at 2.37 Å beneath it as cut", "Ga, with Ge at 0.38 Å beneath it as cut"]}, "method": {"name": "r²SCAN on a slab", "program": "dft", "known_error": "In our r²SCAN tests, work functions were 0.2 eV too low on average and up to 0.7 (37 faces of 16 crystals), and five elements' mean surface energies within 21% of measurement; compounds' are untested."}, "notes": ["Those differ slightly, which adds to the error of any difference between the runs, and can by itself fail a check.", "The surface stress is rough: in our test on one face of a metal, it went from 0.8 to 1.9 N/m with the mesh and the thickness.", "The cut breaks 18.5 Ba–Ga (3.44 Å) and 18.5 Ba–Ge (3.72 Å) bonds per nm², for the two new faces together.", "The slab's two sides differ, so its energy and stress are their means, and any pair of numbers is in the order of the terminations.", "The slab is bare and stoichiometric. A learned potential (PET-OMat) chose its cut and starting positions, from which r²SCAN relaxed it, with its middle held. A reconstruction may have been missed, and no other thickness was tried."], "structure": {"cell": {"a": 4.33, "c": 20.593}, "sites": [["Ba", "2a", 0, 0, 0], ["Ba", "2b", 0, 0, 0.25], ["Ga", "4f", "1/3", "2/3", 0.1351], ["Ge", "4f", "1/3", "2/3", 0.6165]], "relaxed_in": "r²SCAN", "starting_structure": "a calculated one from the Materials Project", "slab": {"atoms": 12, "thickness_A": 20.6, "surface_cell": {"a": 4.33, "b": 4.33, "gamma": 120.0}}}, "values": {"mean_surface_energy_J_per_m2": 0.84, "work_function_eV": [2.63, 4.79], "mean_tensile_surface_stress_averaged_over_directions_N_per_m": 0.4, "outer_atoms_move_out_from_slab_middle_A": [{"Ba": -0.14}, {"Ga": -0.03}]}, "ground_state": {"method": "r²SCAN", "program": "dft", "energy_above_hull_meV_per_atom": 0, "magnetic_order": "none"}, "notes_on_the_results": {"notes": ["Another cut of this face gives 0.91 J/m².", "The remaining notes are on the crystal's structure and ground state.", "An estimate puts this formula's other structure higher. It rests on a stored DFT result in the DFT code's r²SCAN+rVV10, shifted by a fit to the scale of the DFT code's r²SCAN. Only the shift depends on a structure that a learned potential relaxed."]}, "run_times": {"this_property": ["The learned potential PET-OMat, first guess at the structure, which DFT may not use (12 atoms): 8 s on 4 vCPUs (Intel Xeon).", "The learned potential PET-OMat, screening and relaxations of candidate slabs, 3 runs (at most 112 atoms): from 25 s (1 face) to 3.8 min (14 faces) on 16 vCPUs, summing to 5.0 min.", "r²SCAN relaxation in a fixed cell, 5 runs (cell with vacuum): from 17 s (12 atoms, 81 k-points, 5 steps) to 2.2 min (36 atoms, 18 k-points, 7 steps) on 16 vCPUs (AMD EPYC), summing to 6.3 min.", "r²SCAN single point, 7 runs: from 12 s (12 atoms, 676 k-points) to 86 s (36 atoms, 39 k-points, cell with vacuum) on 16 vCPUs (AMD EPYC), summing to 6.8 min.", "r²SCAN single point (12 atoms, 169 k-points, cell with vacuum): 38 s on 4 vCPUs (AMD EPYC).", "r²SCAN single point (24 atoms, 104 k-points, cell with vacuum): 85 s on 16 vCPUs (AMD EPYC).", "Together these used 5.3 vCPU-hours.", "These runs were for 5 cuts of its faces together."]}}